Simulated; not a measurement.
{"formula": "KTl2Cl3", "space_group": "Immm", "property": "effective masses", "method": {"name": "r²SCAN+rVV10 without spin–orbit coupling or phonons, as the bare bands' conductivity masses, averaged over each edge's carriers at 300 K", "program": "The DFT code and BoltzTraP2 26.3.1", "known_error": "Without spin–orbit coupling, masses in compounds of Tl, Pb, Bi, Po or At can be far off, and in our tests on two lead chalcogenides were about four times the measured ones or more."}, "notes": ["A carrier's mass is the harmonic mean over directions.", "The distance to the next band is the least at one k-point, among the states within 0.1 eV of the edge.", "Spin–orbit coupling on its heavy atoms can change the masses markedly.", "Coordinates of k are in the reciprocal axes of the conventional cell.", "The remaining notes are on the crystal's structure and ground state.", "Without spin–orbit coupling, the gap in r²SCAN+rVV10 of a halide of Tl or Pb is typically about 10% too narrow.", "With spin–orbit coupling a gap in r²SCAN+rVV10 is usually too narrow, so it needn't be nearer the real one than the gap without."], "values": {"electron_mass_mₑ": 0.58, "electron_masses_by_direction_mₑ": {"along b": 0.47, "along a": 0.53, "along c": 0.87}, "electron_density_of_states_mass_mₑ": 0.94, "effective_density_of_conduction_states_at_300_K_per_cm3": 2.3e+19, "conduction_bottom_at": "zone-boundary point k = (0.5, 0.5, 0)", "distance_to_the_next_conduction_band_eV": 0.54, "hole_mass_mₑ": 0.87, "hole_masses_by_direction_mₑ": {"along b": 0.42, "along a": 1.7, "along c": 2.3}, "hole_density_of_states_mass_mₑ": 1.8, "effective_density_of_valence_states_at_300_K_per_cm3": 6e+19, "valence_top_at": "near k = (0, 0.51, 0)", "distance_to_the_next_valence_band_eV": 0.37}, "structure": {"cell": {"a": 4.44, "b": 6.312, "c": 13.513}, "sites": [["K", "2a", 0, 0, 0], ["Tl", "4i", 0, 0, 0.3318], ["Cl", "2d", 0.5, 0, 0.5], ["Cl", "4j", 0.5, 0, 0.1593]], "relaxed_in": "r²SCAN+rVV10", "starting_structure": "a calculated one from the Alexandria database"}, "ground_state": {"method": "r²SCAN+rVV10", "program": "dft", "energy_above_hull_meV_per_atom": 25, "magnetic_order": "none"}, "run_times": {"this_property": ["r²SCAN+rVV10 single point with band energies (6 atoms, 48 k-points, bands at 65 k-points): 8 s on 4 vCPUs (AMD EPYC).", "r²SCAN+rVV10 single point with band energies, 4 runs (6 atoms, 48 k-points): from 6 s (bands at 253 k-points) to 15 s (bands at 320 k-points) on 16 vCPUs (AMD EPYC), summing to 36 s.", "BoltzTraP2, band interpolation and Boltzmann transport (6 atoms, 3 bands, 506 irreducible k-points): 5 s on 4 vCPUs (AMD EPYC).", "Together these used 10 vCPU-minutes."]}}